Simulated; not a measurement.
{"formula": "AuCrGeS3", "space_group": "Cmcm", "property": "magnetic ground state among collinear orders", "method": {"name": "r²SCAN", "program": "dft", "known_error": "On insulators without a U in our tests, it told rightly whether a magnet has a net moment or is an antiferromagnet in 124 of 135, missed measured ordered moments by 0.4 μB on average, and gave an order to 9 of 22 that really have none. Its competing phases and elements may have used any of our builds. Put on one zero, their energies agreed within 0.13 meV per atom in nine of ten, but about one magnetic run in fifty ended in another state."}, "notes": ["The moments are spins alone, and a site's is that within a sphere whose radius is about 0.4 of its atom's shortest bond.", "A label such as S1 counts that element's sites, in the structure's order.", "The values with spin–orbit coupling rest on a further run, with no atom moved and the spins started along c. All the others leave it out."], "caution": "Some of these results are doubtful; see the notes after them.", "values": {"magnetic_order": "antiferromagnetic", "kind_of_order_is_decided_in_this_method": true, "net_moment_μB_per_formula_unit": 0.0, "site_moments_μB": {"Cr": [2.73, -2.73], "S1": [0.07, -0.07], "S2": [0.06, -0.06]}, "with_spin_orbit": {"sizes_of_spin_moments_μB": {"Cr": 2.73}}, "without_it_on_the_same_k_points": {"sizes_of_spin_moments_μB": {"Cr": 2.73}}, "list_of_orders": [{"order": "the ground state's order (spins opposed in none of the Cr–Cr pairs at 3.55 Å, none at 4.79 Å and all at 6.99 Å)", "energy_meV_per_magnetic_atom": -11.2}, {"order": "spins opposed in none of the Cr–Cr pairs at 3.55 Å, all at 4.79 Å and all at 6.99 Å", "energy_meV_per_magnetic_atom": -9.6}, {"order": "spins opposed in none of the Cr–Cr pairs at 3.55 Å, half at 4.79 Å and all at 6.99 Å", "energy_meV_per_magnetic_atom": -8.8}, {"order": "spins opposed in none of the Cr–Cr pairs at 3.55 Å, all at 4.79 Å and none at 6.99 Å", "energy_meV_per_magnetic_atom": -8.3}, {"order": "parallel spins", "energy_meV_per_magnetic_atom": 0}]}, "structure": {"cell": {"a": 3.553, "b": 13.511, "c": 9.584}, "sites": [["Au", "4c", 0, 0.3308, 0.25], ["Cr", "4a", 0, 0, 0], ["Ge", "4c", 0, 0.6734, 0.25], ["S", "4c", 0, 0.0469, 0.25], ["S", "8f", 0, 0.3793, 0.0161]], "relaxed_in": "r²SCAN", "starting_structure": "a calculated one from the Open Quantum Materials Database"}, "ground_state": {"method": "r²SCAN", "program": "dft", "energy_above_hull_meV_per_atom": 96}, "notes_on_the_results": {"notes": ["By their coarse meshes of k-points, the list's energies can be several meV off.", "Spins are parallel out to 5.97 Å, and opposed in all of the Cr–Cr pairs at 6.99 Å and in none at 7.11 Å. The spins form alternating (010) layers, 6.8 Å apart. The pairs that S bridges at over 140° are Cr–S–Cr at 4.79 Å (150°), all parallel.", "This is the lowest state found from ten collinear starts. The list's distances and energies, per Cr, are from rougher runs with fewer k-points, on the structure relaxed from parallel spins. With the full k-points, and relaxed only where that promised a gain, this state lies 10.9 meV per Cr below parallel spins. Relaxing this order promised next to no gain, so its structure is the one to which the parallel start relaxed. In rougher runs, whose k-points may differ, another magnetic order lies only 1.7 meV per Cr above the one that is given, and has a gap in r²SCAN that is about 0.5 eV wider. The list leaves out further states, from −1.7 up.", "Calculated moments can open a gap as narrow as this crystal's in one that is really a metal, as r²SCAN's do in TaSe₂, though a real gap may also be wider."]}}